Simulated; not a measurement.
{"film": "amorphous InGaZnO₄ (cooled at 3 K/ps)", "defect": "an added O₂ molecule", "series": "O₂ molecules in amorphous InGaZnO₄ (cooled at 3 K/ps), from site to site", "method": "Plane-wave PAW DFT in our DFT code, at the one k-point (¼, ¼, ¼) and at the film's own fixed lattice. r²SCAN found the structures, with the middle of a smooth cutoff at 330 eV in the searches and then at 540 eV. HSE06, DD-PBE0 and HISS are single points at those structures, at 510 eV. DD-PBE0 has 1/ε∞ = 0.275 of exact exchange, by the film's calculated ε∞, and HISS is a double range-separated hybrid. An even number of electrons was relaxed without spin, and then tested for a lower magnetic state in r²SCAN, but not in the hybrids. \"HSE06, relaxed\" is no single point, but has each structure converged again in HSE06. At each charge DFT relaxed starting structures about the site. Where a first round of those gave a form of the wanted sort, with an even number of electrons, a learned potential proposed more. The lowest form of that sort was taken, which needn't be the lowest in the cell. Where hops were searched, it then settled, step by step, into any lower minimum that it reaches with its charge kept, either over less than 0.2 eV or, if that minimum is no hop away, by a way no higher than its lowest hop. The film wasn't annealed about it. The two added O stay bonded: as a molecule at 0, a superoxide at −1 and a peroxide at −2. Unlike other even forms, the molecule was relaxed with spin, as a triplet, and has to keep at least 1.4 of its spin of 2 on its own atoms. Two separate added O may lie lower, and so may the charge −4, as two oxide ions. The first starts lay within about 3.5 Å of the chosen O, and were followed wherever they relaxed to. No dispersion correction was added, which would lower a molecule's energy in the film. Its turning and rattling are treated as harmonic vibrations, which is crude in a wide void. A formation energy has the Fermi level at the same method's conduction edge, counts O from ½O₂ at rest, and has Kumagai and Oba's correction for a charge's images. A level (q/q′) is the Fermi level at which those charges' lowest forms tie. Unless they say otherwise, levels are counted from the same method's conduction edge in the perfect cell, with its atoms at rest, so a positive one is in the band. The valence edge is that cell's highest filled level, and a level under it means that the holes would rather be in the band. Two charges' forms may lie at different places, and what is calculated from both then includes the energy of that move. The edges are from a 2×2×2 mesh through Γ. Electrons that spread over more than a quarter of the atoms are the band's, and give no value. Atoms' charges and spins, lengths and harmonic wavenumbers are r²SCAN's, the last with all but the defect's own atoms held. A free energy adds the ideal gases, those atoms' modes and an O₂'s spin states, less the chosen O's three modes for each O of the film that those atoms include or replace, and no other change in the film's vibrations or edges. To see whether the glass itself had relaxed, each of r²SCAN's forms was undone and relaxed, which can miss a gain. A form one hop away wasn't, and may include one. It's the end of a hop that was recorded, and others may end lower. In, Ga and Zn count as bonded to O, F or N within 2.65, 2.35 and 2.5 Å, and to Cl within 0.35 more. Two anions are bonded within 2.1 Å, or 2.3 with Cl. A metal's count of O leaves out an added O₂. Its bond to O is broken or made if it passes that length by 0.15 Å on both sides. Coordinates are in Å from the middle of the defect's anions, or from the O that has most of a lone hole, as are a form's distances to the chosen site and to other forms. The film's change leaves out any atom that is added or taken out, with its bonds.", "film's_making": "The film is modelled by 8 cubic, periodic and stoichiometric cells of 168 atoms, with no surface and no hydrogen of their own. A learned potential cooled each from a melt, at 3 K/ps from 1,900 to 700 K, at no pressure. r²SCAN relaxed the cells to zero pressure, though a cube keeps a shear stress of about 1 GPa, and aged them: it put a vacancy (neutral, and +2) or a proton at each O, or a hydride beside each metal atom, relaxed, undid that and relaxed again, and kept any form that was over 0.04 eV lower with no O–O or metal–metal bond. A wider search can still find lower ones. A sputtered or ALD film isn't made so, and its structure may differ.", "known_errors": "At 30 sites of ten such defects in three compositions, r²SCAN's search was repeated with up to twice the starts and other random shakes. Of their 55 forms, 51 kept their energy within 0.05 eV. The other four differed by 0.3 to 0.5 eV (20 to 35% of r²SCAN's mean gap), two each way, so a search can miss a lower form. In cells four times as large, relaxed again in r²SCAN at the lower cutoff and with no new search, 55 formation energies moved by 0.13 eV, and 39 levels by 0.12 (root mean squares; both about 9% of that gap). Those of charged added O, of two holes and of two trapped electrons moved by up to 0.5. At the same structures, 16 r²SCAN levels differed in VASP by 0.04 eV, and 47 formation energies by 0.08 (root mean squares; 3 and 6% of that gap). From each method's conduction edge, 27 two-electron levels of added O, and of N, F or Cl in an O's place, lay on average 0.60 eV higher in r²SCAN than in the RPA with G₀W₀'s edge, and 0.42 higher in HSE06 (20 and 14% of G₀W₀'s gap). DD-PBE0's and HISS's differed from the RPA's by 2 and 4% of it (root mean squares).", "lab_check": "No energy or level of this defect in an amorphous film was compared with a measurement, so those and their trends with composition are unchecked. We found no sound measured energy of a peroxide of In, Ga or Zn. In crystals, the enthalpies of making Li₂O₂, SrO₂ and BaO₂ from their metals' oxides and O₂ were compared with measured ones, at 298 K and with r²SCAN's harmonic modes. HSE06's were too high by 0.29 eV for each added O (a root mean square; 49% of their size), which misses our bar of 0.2 eV, DD-PBE0's by 49%, HISS's by 41% and r²SCAN's by 27%. HSE06's changes between metals were off by 17% of the measured changes, within our bar of 50%. HSE06's gap of amorphous InGaZnO₄ is 21% under measured ones, and DD-PBE0's and HISS's are 8 to 9% over.", "cell": {"atoms": "In24 Ga24 Zn24 O96", "side_Å": 12.85, "film's_density_g/cm³": 5.88}, "site": "cell 3, site 87, an O that was chosen beside its cell's widest void", "cell's_gap_eV": {"r²SCAN": 1.47, "HSE06": 2.58, "DD-PBE0": 3.52, "HISS": 3.5, "HSE06, relaxed": 2.67}, "calculated_static_permittivity_in_the_correction": 12.8, "charges": [{"charge": "0", "starting_structures": "28, of which 4 shared their charge with a band, or had another spin on the molecule", "it_is": "a triplet O₂ molecule", "bonds": ["O–O at 1.220 Å"], "its_anions": [{"atom": "O", "its_metals_(and_how_many_O_each_has)": "Zn at 2.43 Å (5 O)", "Bader_charge_e": -0.08, "spin": 0.86}, {"atom": "O", "its_metals_(and_how_many_O_each_has)": "none", "Bader_charge_e": -0.1, "spin": 0.88}], "from_the_chosen_site_Å": 2.19, "film's_change": {"furthest_move": "O by 0.78 Å", "move_over_0.5_Å": "2 O, 1 Zn and 1 Ga", "bonds_broken": "1 Ga–O and 1 Zn–O", "bonds_made": "1 In–O and 1 Zn–O"}, "atoms_within_3.5_Å_xyz": "O 0.01 -0.57 -0.20; O -0.01 0.58 0.20; Zn 1.92 -1.44 1.03; O 2.08 0.37 1.71; O -1.44 1.68 -1.61; O -2.67 -0.32 0.74; O 1.32 -1.08 -2.36; Zn -1.60 -0.54 2.41; Ga -2.67 1.25 -0.25; O 0.16 -1.56 2.52; Zn -2.44 -1.78 -0.71; Zn 1.86 0.72 -2.49; O -0.80 1.16 2.90; O 2.22 2.17 -1.00; In 0.20 3.04 -1.22; O 1.57 -3.05 -0.14", "its_own_atoms'_wavenumbers_cm⁻¹": [1463, 254, 193, 167, 146, 84], "formation_energy_eV": {"r²SCAN": 0.65, "HSE06": 1.13, "DD-PBE0": 1.09, "HISS": 0.93, "HSE06, relaxed": 1.1}, "to_add_for_a_free_energy_eV": {"against": "0.2 bar of O₂", "100 °C": 0.64}}, {"charge": "−1", "starting_structures": "14", "it_is": "a superoxide ion", "bonds": ["O–O at 1.330 Å"], "its_anions": [{"atom": "O", "its_metals_(and_how_many_O_each_has)": "Zn at 2.37 Å (4 O)", "Bader_charge_e": -0.33, "spin": 0.51}, {"atom": "O", "its_metals_(and_how_many_O_each_has)": "In at 2.25 Å (5 O), Ga at 2.26 Å (4 O)", "Bader_charge_e": -0.48, "spin": 0.38}], "from_the_chosen_site_Å": 1.67, "film's_change": {"furthest_move": "O by 1.13 Å", "move_over_0.5_Å": "4 O, 1 Ga, 1 Zn and 2 In", "bonds_broken": "1 Ga–O and 2 Zn–O", "bonds_made": "2 In–O and 3 Zn–O"}, "its_own_atoms'_wavenumbers_cm⁻¹": [1135, 388, 292, 205, 187, 151], "highest_filled_Kohn–Sham_level,_where_it's_over_the_valence_edge_and_lies_at_the_defect,_from_the_conduction_edge_eV": {"r²SCAN": -0.93, "HSE06": -2.19, "DD-PBE0": -3.16, "HSE06, relaxed": -2.07}, "formation_energy_eV": {"r²SCAN": 0.18, "HSE06": 0.4, "DD-PBE0": -0.05, "HISS": -0.25, "HSE06, relaxed": 0.34}, "of_which_the_images'_correction_in_r²SCAN_eV": 0.11, "to_add_for_a_free_energy_eV": {"against": "0.2 bar of O₂"}}, {"charge": "−2", "starting_structures": "40", "it_is": "a peroxide ion", "bonds": ["O–O at 1.490 Å"], "its_anions": [{"atom": "O", "its_metals_(and_how_many_O_each_has)": "Zn at 2.04 Å (4 O), Zn at 2.20 Å (3 O), Zn at 2.30 Å (5 O)", "Bader_charge_e": -0.71}, {"atom": "O", "its_metals_(and_how_many_O_each_has)": "Ga at 2.09 Å (4 O), In at 2.21 Å (5 O)", "Bader_charge_e": -0.72}], "from_the_chosen_site_Å": 1.63, "film's_change": {"furthest_move": "O by 1.22 Å", "move_over_0.5_Å": "6 O, 1 In and 2 Zn", "bonds_broken": "2 In–O and 4 Zn–O", "bonds_made": "2 In–O, 1 Ga–O and 3 Zn–O"}, "atoms_within_3.5_Å_xyz": "O 0.20 -0.61 -0.38; O -0.20 0.61 0.38; Zn 1.37 -1.66 0.94; Ga -2.28 0.74 0.17; Zn -1.53 -1.92 -0.69; In 0.22 2.41 -0.82; Zn 1.94 0.02 -1.75; O -2.41 -0.93 0.92; O -1.81 1.63 -1.45; O 2.36 1.70 -0.64; O 2.35 -0.17 1.93; O 0.60 1.35 -2.79; Zn -1.45 -1.02 2.64; O -2.31 -0.86 -2.18; O 1.53 -1.74 -2.38; Ga -1.23 0.65 -3.04; O -0.65 0.64 3.23; O 0.31 -2.05 2.71; O 0.69 3.18 1.22", "its_own_atoms'_wavenumbers_cm⁻¹": [854, 428, 399, 350, 286, 247], "highest_filled_Kohn–Sham_level,_where_it's_over_the_valence_edge_and_lies_at_the_defect,_from_the_conduction_edge_eV": {"r²SCAN": -0.97, "HSE06": -2.11, "DD-PBE0": -3.06, "HISS": -3.11, "HSE06, relaxed": -2.05}, "formation_energy_eV": {"r²SCAN": -0.24, "HSE06": -0.18, "DD-PBE0": -1.02, "HISS": -1.17, "HSE06, relaxed": -0.27}, "of_which_the_images'_correction_in_r²SCAN_eV": 0.31, "to_add_for_a_free_energy_eV": {"against": "0.2 bar of O₂"}}], "between_the_charges'_forms_in_r²SCAN_Å": {"0 and −1": 0.7, "0 and −2": 0.6, "−1 and −2": 0.2}, "levels_from_the_conduction_edge_eV": {"(0/−2)": {"r²SCAN": -0.45, "HSE06": -0.66, "DD-PBE0": -1.06, "HISS": -1.05, "HSE06, relaxed": -0.68}, "(0/−1)": {"r²SCAN": -0.47, "HSE06": -0.74, "DD-PBE0": -1.15, "HISS": -1.19, "HSE06, relaxed": -0.75}, "(−1/−2)": {"r²SCAN": -0.43, "HSE06": -0.58, "DD-PBE0": -0.97, "HISS": -0.91, "HSE06, relaxed": -0.61}}, "correlation_energy_U,_the_second_electron's_level_less_the_first's_eV": {"r²SCAN": 0.04, "HSE06": 0.16, "DD-PBE0": 0.18, "HISS": 0.28, "HSE06, relaxed": 0.14}, "stablest_of_these_charges_at_the_conduction_edge,_before_any_hop": {"r²SCAN": "−2", "HSE06": "−2", "DD-PBE0": "−2", "HISS": "−2", "HSE06, relaxed": "−2"}, "those_methods_agree_on_it": true, "notes": ["At charge 0, the film doesn't go back once the defect is undone, but in r²SCAN stays 0.09 eV over where it began."], "note_on_the_runs": "A run of rough relaxations has up to four, with the time of all and the steps of the longest.", "run_times": ["rough r²SCAN relaxations of a search, in our DFT code, 8 runs (168 to 170 atoms): 49 to 1,502 s each on 8 vCPUs (AMD EPYC, Intel Xeon).", "rough r²SCAN relaxations of a search, in our DFT code, 31 runs (168 to 170 atoms): 130 to 3,548 s each on 4 vCPUs (AMD EPYC, Intel Xeon).", "relaxations with a learned potential, and not DFT, 2 runs (170 atoms): 6 s each on one shared H100.", "r²SCAN relaxation and single point, in our DFT code (170 atoms): 377 s on 16 vCPUs (AMD EPYC).", "single points in HSE06, DD-PBE0, HISS, with the search for lower states, in our DFT code, 3 runs (170 atoms): 46 to 191 s each on one H100.", "HSE06 relaxation and single point, in our DFT code, 3 runs (170 atoms): 33 to 64 s each on one H100.", "r²SCAN force constants by finite differences, in our DFT code, 4 runs (168 to 170 atoms): 474 to 2,031 s each on 8 vCPUs (Intel Xeon).", "r²SCAN relaxation and single point, in our DFT code, 4 runs (168 to 170 atoms): 168 to 979 s each on 8 vCPUs (AMD EPYC, Intel Xeon).", "the molecule O₂ in each method, in our DFT code (2 atoms): 256 s on 8 vCPUs (AMD EPYC).", "single points in HSE06, DD-PBE0, HISS, with the search for lower states, in our DFT code (168 atoms): 37 s on one H200.", "HSE06 relaxation and single point, in our DFT code (168 atoms): 23 s on one H200.", "single points in r²SCAN, HSE06, DD-PBE0, HISS, with the search for lower states, in our DFT code (168 atoms): 117 s on one H200.", "single points in HSE06, with the search for lower states, in our DFT code (168 atoms): 40 s on one H200."]}